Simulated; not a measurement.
{"material": "amorphous Zn₅₈Ga₂₂W₂₀ oxide", "nominal_atomic_percent": {"Ga": 8.76, "O": 60.16, "W": 7.97, "Zn": 23.11}, "how_its_cells_were_made": "The learned potential PET-MAD-S 1.6 cooled 6 melts of about 100 atoms (starting temperature 3100 to 4300 K) at 69 to 95 K/ps, with its pressure corrected to DFT's, to 45% of their starting temperature, and then to 300 K in a few ps. VASP, in r²SCAN+rVV10 without spin, then relaxed each glass's atoms and volume at 0 K. Springs kept the hot anions from pairing. So fast a quench leaves more disorder than a real glass has, and the composition may really crystallise or unmix.", "cell": "Number 1 of 6. One cell's values scatter about the glass's.", "atoms_in_the_cell": {"Ga": 8, "O": 59, "W": 8, "Zn": 23}, "structure": {"method": "A learned potential's quench, last relaxed in r²SCAN+rVV10 by our DFT code.", "cubic_cell_side_angstrom": 10.752, "positions_angstrom": {"Ga": [[6.71, 5.9, 6.37], [3.01, 9.2, 9.54], [1.99, 1.19, 0.79], [10.24, 3.03, 3.89], [8.43, 0.53, 3.48], [8.83, 7.55, 7.36], [10.26, 6.81, 10.23], [2.81, 2.3, 3.8]], "O": [[4.39, 1.47, 4.4], [10.4, 7.99, 0.88], [0.52, 6.14, 4.37], [5.55, 0.06, 1.52], [7.13, 4.15, 6.35], [1.17, 3.64, 3.56], [10.48, 8.43, 6.46], [9.24, 0.61, 9.85], [9.66, 7.93, 8.99], [6.11, 1.22, 9.49], [4.48, 3.11, 7.13], [3.01, 10.6, 10.7], [10.09, 2.81, 5.76], [7.34, 8.48, 2.41], [6.92, 3.87, 9.29], [7.99, 1.73, 7.35], [3.48, 3.95, 3.1], [2.26, 1.06, 2.62], [9.16, 6.69, 2.94], [7.17, 9.16, 10.34], [5.65, 2.83, 1.56], [1.74, 9.32, 8.16], [3.15, 10.46, 6.23], [2.71, 5.09, 5.48], [6.56, 5.34, 1.19], [2.5, 7.7, 10.47], [5.94, 4.83, 3.69], [9.09, 5.4, 10.71], [0.7, 8.72, 3.27], [8.34, 0.1, 1.65], [0.36, 10.73, 1.12], [2.29, 2.29, 5.62], [10.13, 3.3, 8.64], [8.57, 9.89, 4.56], [3.34, 6.63, 3.34], [0.76, 5.54, 9.86], [7.21, 6.61, 8.09], [9.64, 5.7, 7.19], [4.7, 9.14, 8.72], [5.46, 8.87, 4.47], [1.27, 6.05, 1.97], [10.43, 0.49, 7.44], [8.0, 7.01, 5.56], [4.04, 5.33, 0.94], [3.24, 2.47, 0.14], [7.18, 1.73, 3.91], [8.9, 4.26, 3.69], [4.49, 5.84, 8.96], [10.06, 1.39, 3.12], [4.99, 6.51, 6.35], [2.27, 4.52, 8.11], [7.91, 9.39, 7.53], [2.41, 7.97, 5.68], [4.99, 8.09, 1.01], [0.81, 10.52, 5.23], [2.64, 1.44, 8.24], [0.44, 2.34, 0.51], [5.37, 0.77, 6.83], [8.74, 2.72, 0.86]], "W": [[1.42, 9.24, 6.38], [6.34, 9.2, 1.16], [9.7, 2.09, 7.35], [0.04, 7.3, 2.48], [2.1, 5.31, 3.88], [5.14, 4.46, 2.12], [9.67, 1.06, 0.77], [3.52, 1.5, 6.71]], "Zn": [[0.51, 5.07, 7.86], [7.19, 3.49, 4.58], [7.32, 8.4, 4.36], [3.92, 4.98, 7.12], [2.68, 3.14, 9.29], [9.27, 10.07, 6.27], [8.35, 5.01, 8.71], [5.01, 10.47, 5.22], [9.41, 5.74, 5.02], [6.18, 10.37, 8.25], [5.85, 5.27, 10.12], [4.19, 7.55, 4.91], [5.57, 1.34, 2.93], [3.3, 7.15, 1.37], [2.68, 5.97, 9.66], [6.29, 2.73, 7.74], [8.38, 5.14, 1.85], [8.78, 9.58, 9.32], [4.54, 1.01, 10.49], [0.84, 10.69, 3.29], [10.49, 3.98, 10.64], [7.13, 2.42, 10.58], [5.34, 7.46, 8.25]]}}, "density": {"method": "The volume that VASP's r²SCAN+rVV10 gave after the learned potential's quench.", "known_error": "It was 4% from the measured density (root mean square) in 45 oxide glasses and dense films.", "g_per_cm3": 5.98}, "thermal_conductivity": {"method": "Calculated by the harmonic theory of Allen and Feldman, in r²SCAN+rVV10 without spin, by our plane-wave PAW DFT code. That relaxed the cell's atoms again at its volume, to 0.003 eV/Å, and found its force constants by perturbation theory, at 500 eV and Γ. They were interpolated to 4×4×4 wavevectors, with the long-ranged forces of the Born charges. A mode's diffusivity sums its couplings to the others by the heat flux, and we gave that sum's delta function a Gaussian's standard deviation of 0.98 meV, which is four spacings of the lower half of the modes. The modes have Bose–Einstein statistics, and the structure is frozen at every temperature. Anharmonicity, the long free paths of sound waves, any electrons' heat and a film's interfaces are left out.", "known_error": "It usually reads low, and it failed its check on films. For about 55 bulk oxide glasses at room temperature, it gave a median 0.8 of the measured value, and 0.65 to 1.1 for eight in ten. About a quarter of those were measured as diffusivities, which we multiplied by our own heat capacities. For 19 oxide and nitride films the median was 0.8 too, but that range was 0.5 to 1.6, and it predicted the changes between one laboratory's films no better than assuming none. In–Zn and In–Ga–Zn oxides read 0.45 to 0.75, and no oxide of Hf or Zr could be checked. Other temperatures are nearly unchecked, and the cold values can be much lower still, as Si₃N₄'s was at 100 K.", "cautions": ["Some of these results are doubtful; see the notes after them."], "at_300_k_w_per_m_k": 0.651, "along_x_y_and_z_at_300_k_w_per_m_k": [0.676, 0.649, 0.629], "by_temperature_w_per_m_k": {"100 K": 0.401, "150 K": 0.506, "200 K": 0.573, "250 K": 0.619, "300 K": 0.651, "400 K": 0.692, "500 K": 0.714, "600 K": 0.728}, "notes_on_the_results": {"cautions": ["In this cell, some interpolated modes away from Γ are imaginary, and are left out."]}}, "dielectric_response": {"method": "Perturbation theory in r²SCAN+rVV10 by our DFT code, on a shifted 2×2×2 mesh, with the ions' part from the harmonic modes at Γ. One soft mode can dominate that part in a cell.", "known_error": "These weren't themselves checked against measurements. In 356 oxide cells both constants were a median 2% above those of a method in VASP, whose static constant erred by about 25% against measured oxides. That one was 1.6 to 1.8 times too high for five of nine films with much La or Zr, and only 0.4 to 0.6 of the four highest measured constants, those of Nb₂O₅, SrTa₂O₆, LaLuO₃ and a bismuth borate.", "electronic_dielectric_constant": 3.9, "static_dielectric_constant": 15.3, "mean_born_charges_e": {"Ga": 3.03, "O": -1.96, "W": 5.13, "Zn": 2.19}}, "run_times": ["r²SCAN+rVV10 relaxation, perturbation theory with a field and Allen–Feldman sums in our DFT code (98 atoms): 581 s on 16 vCPUs (AMD EPYC)."]}